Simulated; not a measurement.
{"formula": "K4Zr5O12", "space_group": "P-3m1", "property": "phonon spectrum", "method": {"name": "harmonic phonons by finite displacements in r²SCAN", "program": "Our DFT code for the forces and phonopy 4.13 for the interpolation, with our own scripts for the force constants and sums", "known_error": "In our tests of r²SCAN, 11 of 136 crystals with a measured structure had an imaginary mode, and in 7 crystals whose lowest mode was at 20i to 73i cm⁻¹, VASP's lay within 9 cm⁻¹ of it."}, "notes": ["The force constants are from frozen waves at 4 distinct wavevectors, on a superlattice that is at least 11 Å across.", "The LO–TO splitting is from Born charges and ε∞ found by perturbation theory in our DFT code with r²SCAN.", "The zone's boundary is listed only where a wave doubles the cell.", "The dispersion's lines are in the reciprocal axes of the conventional cell, and run from Γ up to the wave that doubles the primitive cell. A point with * is interpolated, which is least sure for the lowest branches, and can make a real mode imaginary. At ζ = 0 the longitudinal modes have their shift for that direction.", "A negative frequency is an imaginary one.", "The remaining notes are on the crystal's structure and ground state.", "The gap in r²SCAN is typically 20 to 30% too narrow, by our tests."], "caution": "Some of these results are doubtful; see the notes after them.", "values": {"has_imaginary_modes": true, "most_imaginary_frequency_cm-1": -39, "most_imaginary_at": "Γ", "highest_frequency_cm-1": 881, "optical_frequencies_at_gamma_cm-1": [-39, 92, 92, 96, 96, 104, 113, 118, 131, 141, 141, 146, 146, 158, 158, 163, 166, 166, 166, 175, 175, 182, 184, 203, 210, 210, 247, 247, 250, 268, 268, 271, 271, 298, 299, 299, 322, 322, 338, 343, 343, 362, 362, 401, 420, 420, 457, 457, 468, 495, 543, 543, 565, 565, 595, 595, 674, 684, 812, 881], "frequencies_at_zone_boundary_cm-1": {"A": [7, 42, 42, 62, 62, 84, 109, 109, 110, 112, 121, 127, 137, 137, 143, 147, 147, 154, 154, 164, 165, 165, 176, 180, 188, 188, 203, 219, 219, 225, 225, 274, 274, 280, 283, 283, 305, 305, 310, 310, 318, 338, 338, 367, 367, 403, 412, 419, 419, 458, 458, 468, 536, 536, 569, 574, 574, 592, 592, 684, 732, 847, 881], "M": [85, 90, 94, 100, 101, 112, 116, 129, 131, 132, 132, 133, 134, 145, 147, 151, 152, 165, 169, 181, 184, 193, 202, 207, 215, 219, 222, 226, 230, 241, 242, 246, 266, 269, 274, 286, 286, 304, 306, 308, 316, 324, 351, 354, 375, 395, 402, 410, 415, 448, 451, 454, 533, 562, 569, 576, 593, 599, 656, 664, 795, 800, 855], "L": [87, 94, 97, 100, 108, 108, 108, 125, 129, 129, 133, 134, 139, 144, 150, 152, 156, 159, 168, 187, 191, 196, 197, 209, 211, 215, 215, 225, 226, 241, 251, 261, 264, 264, 281, 283, 285, 286, 290, 312, 313, 334, 346, 368, 377, 393, 404, 410, 414, 447, 452, 452, 544, 557, 565, 570, 602, 602, 655, 661, 792, 799, 856]}, "dispersion_cm-1": {"(ζ, 0, 0)": {"ζ = 0": [-39, 0, 0, 0, 92, 96, 96, 104, 104, 113, 118, 131, 141, 141, 146, 146, 158, 161, 163, 166, 166, 166, 175, 175, 182, 184, 203, 210, 230, 247, 247, 250, 268, 268, 271, 287, 297, 299, 299, 322, 338, 343, 343, 351, 362, 375, 401, 420, 420, 457, 468, 495, 514, 543, 543, 565, 595, 595, 674, 684, 757, 812, 881], "ζ = 1/4*": [45, 60, 72, 95, 105, 110, 113, 116, 122, 132, 132, 136, 137, 143, 144, 148, 151, 152, 161, 172, 173, 175, 178, 184, 194, 200, 218, 224, 230, 241, 243, 259, 262, 269, 277, 283, 293, 296, 303, 315, 329, 336, 351, 357, 363, 385, 404, 415, 418, 450, 456, 472, 538, 543, 557, 571, 596, 597, 667, 670, 775, 807, 870], "ζ = 1/2": [85, 90, 94, 100, 101, 112, 116, 129, 131, 132, 132, 133, 134, 145, 147, 151, 152, 165, 169, 181, 184, 193, 202, 207, 215, 219, 222, 226, 230, 241, 242, 246, 266, 269, 274, 286, 286, 304, 306, 308, 316, 324, 351, 354, 375, 395, 402, 410, 415, 448, 451, 454, 533, 562, 569, 576, 593, 599, 656, 664, 795, 800, 855]}, "(ζ, ζ, 0)": {"ζ = 0": [-39, 0, 0, 0, 92, 96, 96, 104, 104, 113, 118, 131, 141, 141, 146, 146, 158, 161, 163, 166, 166, 166, 175, 175, 182, 184, 203, 210, 230, 247, 247, 250, 268, 268, 271, 287, 297, 299, 299, 322, 338, 343, 343, 351, 362, 375, 401, 420, 420, 457, 468, 495, 514, 543, 543, 565, 595, 595, 674, 684, 757, 812, 881], "ζ = 1/3*": [95, 104, 104, 118, 118, 126, 126, 128, 129, 129, 133, 142, 142, 146, 152, 152, 164, 165, 166, 166, 192, 192, 196, 198, 198, 201, 216, 216, 242, 242, 256, 256, 268, 270, 284, 284, 290, 290, 310, 323, 323, 328, 350, 361, 361, 381, 402, 402, 422, 445, 445, 459, 552, 571, 571, 573, 573, 598, 658, 658, 801, 801, 847], "ζ = 1/2": [85, 90, 94, 100, 101, 112, 116, 129, 131, 132, 132, 133, 134, 145, 147, 151, 152, 165, 169, 181, 184, 193, 202, 207, 215, 219, 222, 226, 230, 241, 242, 246, 266, 269, 274, 286, 286, 304, 306, 308, 316, 324, 351, 354, 375, 395, 402, 410, 415, 448, 451, 454, 533, 562, 569, 576, 593, 599, 656, 664, 795, 800, 855]}, "(0, 0, ζ)": {"ζ = 0": [-39, 0, 0, 0, 92, 92, 96, 96, 104, 113, 124, 131, 141, 141, 146, 146, 158, 158, 166, 166, 166, 170, 175, 175, 182, 184, 210, 210, 211, 247, 247, 250, 268, 268, 271, 271, 299, 299, 322, 322, 330, 343, 343, 362, 362, 401, 413, 420, 420, 457, 457, 468, 543, 543, 565, 565, 569, 595, 595, 684, 731, 848, 881], "ζ = 1/4*": [-29, 25, 25, 59, 77, 77, 94, 105, 105, 115, 123, 138, 139, 139, 147, 147, 155, 155, 160, 165, 166, 166, 176, 181, 181, 182, 205, 214, 214, 236, 236, 266, 271, 271, 278, 278, 301, 301, 318, 318, 325, 340, 340, 365, 365, 402, 413, 419, 419, 458, 458, 468, 539, 539, 569, 570, 570, 594, 594, 684, 732, 848, 881], "ζ = 1/2": [7, 42, 42, 62, 62, 84, 109, 109, 110, 112, 121, 127, 137, 137, 143, 147, 147, 154, 154, 164, 165, 165, 176, 180, 188, 188, 203, 219, 219, 225, 225, 274, 274, 280, 283, 283, 305, 305, 310, 310, 318, 338, 338, 367, 367, 403, 412, 419, 419, 458, 458, 468, 536, 536, 569, 574, 574, 592, 592, 684, 732, 847, 881]}}, "density_of_states": {"bin_width_cm-1": 50, "percent_of_modes": [1, 5, 20, 14, 10, 11, 8, 5, 6, 3, 2, 7, 1, 3, 0, 2, 2, 1], "percent_imaginary": "<0.1"}, "mean_frequency_cm-1": null, "zero_point_energy_meV_per_atom": null, "vibrational_entropy_J_per_K_mol_atoms": null, "isochoric_heat_capacity_J_per_K_mol_atoms": null}, "structure": {"cell": {"a": 5.829, "c": 10.462}, "sites": [["K", "2c", 0, 0, 0.3213], ["K", "2d", "1/3", "2/3", 0.1127], ["Zr", "1a", 0, 0, 0], ["Zr", "2d", "1/3", "2/3", 0.4759], ["Zr", "2d", "1/3", "2/3", 0.7836], ["O", "6i", 0.165, 0.835, 0.8785], ["O", "6i", 0.4905, 0.5095, 0.6226]], "relaxed_in": "r²SCAN", "starting_structure": "a measured one from the Crystallography Open Database"}, "ground_state": {"method": "r²SCAN", "program": "our DFT code", "energy_above_hull_meV_per_atom": 0, "magnetic_order": "none"}, "notes_on_the_results": {"notes": ["There are imaginary modes at 1 of the 4 wavevectors that were calculated. The lowest calculated mode is 39i cm⁻¹ at Γ. It has 100% of its kinetic energy on O, and moves the atoms mostly perpendicular to c. O moves furthest. So the crystal would distort at 0 K, unless zero-point motion prevents it. Heat can make such a structure stable, which harmonic phonons can't show.", "The optical frequencies at Γ are without the shift of the longitudinal modes, which takes none above the highest.", "The sums over the modes don't count as values, since they need every mode to be real. With every imaginary mode taken as a real one of the same size, the sums over the zone give a mean frequency of 307 cm⁻¹, a zero-point energy of 57.0 meV per atom, and at 298 K an entropy of 22.7 and a heat capacity of 20.3 J/(K·mol of atoms). The lowest gap in the spectrum runs from 422 to 444 cm⁻¹."]}, "run_times": {"this_property": ["Our DFT code, r²SCAN single point (21 atoms, 4×4×4 k-mesh): 14 s on 4 vCPUs (AMD EPYC).", "Our DFT code, r²SCAN single point, 67 runs: from 10 s (21 atoms, 4×4×4 k-mesh) to 31 s (42 atoms, 32 k-points) on 16 vCPUs (AMD EPYC), summing to 23 min.", "Our DFT code, r²SCAN DFPT permittivity and Born charges with their ground state (21 atoms, 36 k-points, further k-points of its own for the field's response): 19 s on 16 vCPUs (AMD EPYC).", "phonopy, phonon spectrum and thermal properties from given force constants (21 atoms): 19 s on 4 vCPUs (Intel Xeon).", "phonopy, phonon density of states from given force constants (21 atoms): 5 s on 4 vCPUs (Intel Xeon).", "phonopy, phonon dispersion from given force constants (21 atoms): 2 s on 4 vCPUs (Intel Xeon).", "Together these used 6.3 vCPU-hours."]}}